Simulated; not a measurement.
{"formula": "AgNO3", "space_group": "R3c", "property": "point defect", "of": {"defect": "Co on Ag's site"}, "method": {"name": "DD-RSH-CAM supercell at one k-point, with the atoms held where r²SCAN left them after a search in PBEsol, and corrected for its size", "program": "VASP 6.6.1, with our DFT code for the band gap and the permittivities, and pydefect 0.10.1 for the correction", "known_error": "Only four levels of V to Ni in semiconductors were checked, which were 0.5 eV from measured ones on average and up to 1.2."}, "notes": ["Charges from +4 to 0 were calculated, in a supercell of 60 atoms whose images lie 9.6 Å apart. There, at one mean-value k-point, away from Γ, VASP relaxed 26 defect structures with PBEsol, and then, with r²SCAN, the best at each charge that the defect held. A relaxation stops, often at its first step in the second functional, once it is predicted to gain under 4 meV more in the first or 8 meV in the second, and that gain is counted. One that runs out of steps may have up to 50 meV left. The size correction (after Kumagai and Oba) uses a static permittivity of 7.4 to 7.5 by axis.", "VASP then ran DD-RSH-CAM on three of the defect's structures and on the perfect cell, with the atoms held. Those are the states that were stable in r²SCAN or might become so, with any other spin that lay lowest in PBEsol but that neither of the two could hold, and the hybrid hasn't tested any other charge. The valence-band top is the perfect cell's highest level, moved by r²SCAN's step from its k-point to the true top, and the gap of 5.9 eV is DD-RSH-CAM's by our DFT code. DD-RSH-CAM's share of exact exchange falls from 100% at short range to 29% at long range, which is the inverse of the crystal's electronic permittivity, and is half way between at 0.3 Å.", "The remaining notes are on the crystal's structure and ground state.", "r²SCAN puts Cu's and Ag's filled d levels too high, so such a compound's gap is typically 0.8 to 1.5 eV too narrow, and can close."], "caution": "Some of these results are doubtful; see the notes after them.", "structure": {"cell": {"a": 5.155, "c": 16.388}, "sites": [["Ag", "6a", 0, 0, 0], ["N", "6a", 0, 0, 0.2246], ["O", "18b", 0.1263, 0.3981, 0.3907]], "relaxed_in": "r²SCAN", "starting_structure": "a calculated one from the Materials Project"}, "values": {"stable_charges": null, "transition_levels": null}, "ground_state": {"method": "r²SCAN", "program": "our DFT code", "energy_above_hull_meV_per_atom": 0, "magnetic_order": "none"}, "notes_on_the_results": {"notes": ["Its levels in DD-RSH-CAM aren't settled, since at a charge of 0 a carrier has a wide orbital, which in so small a cell gains up to 0.6 eV too much by exchange with itself.", "Counting from the valence-band top, the study from r²SCAN's energies, in HSE06's gap of 3.6 eV, has (+2/+1) at 0.30 eV; (+1/0) at 2.48 eV. That puts (+2/+1) 3.28 eV and (+1/0) 1.10 eV below HSE06's conduction-band bottom.", "These further numbers aren't settled. By DD-RSH-CAM's own states, at +2, +1 and 0, (+1/0) lies 0.82 eV below the conduction-band bottom. The energy of so spread an electron depends on the cell. At its one k-point, the perfect crystal's lowest empty level lies 0.08 eV above the conduction-band bottom, and the electron gains up to 0.57 eV by exchange with itself.", "Another form of this crystal is 4 meV per atom lower, so this one may be unstable to a distortion that this supercell can't hold."]}, "run_times": {"this_property": ["Our DFT code, r²SCAN DFPT permittivity and Born charges with their ground state (10 atoms, 128 k-points, further k-points of its own for the field's response): 12 s on 4 vCPUs (AMD EPYC 9R14).", "Our DFT code, RPA@r²SCAN dielectric matrix at one q-point with its ground state (10 atoms, 4 k-points, 1,128 empty bands, 150 eV screening cutoff): 6 s on 16 vCPUs (AMD EPYC).", "Our DFT code, DD-RSH-CAM single point (10 atoms, 108 k-points): 26 s on 16 vCPUs (Intel Xeon).", "Our DFT code, DD-RSH-CAM's screened stand-in single point with band energies (10 atoms, 108 k-points, bands at 1 k-point): 24 s on 16 vCPUs (AMD EPYC).", "Our DFT code, r²SCAN single point (10 atoms, 108 k-points): 4 s on 4 vCPUs (AMD EPYC).", "Our DFT code, HSE06 single point with band energies (10 atoms, 108 k-points, bands at 1 k-point): 16 s on 16 vCPUs (AMD EPYC).", "Our DFT code, r²SCAN single point with band energies (10 atoms, 196 k-points, bands at 4 k-points): 11 s on 4 vCPUs (Intel Xeon).", "Our DFT code, r²SCAN DFPT Γ-point phonons, permittivity and Born charges with their ground state (10 atoms, 128 k-points, further k-points of its own for the field's response): 27 s on 4 vCPUs (AMD EPYC 9R45).", "pydefect, finite-size charge corrections, 23 runs: 1 to 4 s each on 4 vCPUs, summing to 54 s.", "Its runs, timed or not, include those on the perfect crystal, and the semilocal search for the defect's structures."]}}